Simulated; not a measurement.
{"formula": "Cr2N", "space_group": "P-31m", "property": "relaxed structure and ground state", "method": {"name": "PBEsol", "program": "dft", "in_general": "The crystal is relaxed with density functional theory in a plane-wave PAW code, using PBEsol, a GGA functional, with spin. DFT starts from a learned potential's guess (PET-MAD or PET-OMat) where that lies near the starting structure, and from the starting structure too where the guess goes far. A few collinear magnetic orders are tried wherever a moment survives, and the relaxation keeps the starting symmetry unless such an order lowers it. All this is at 0 K, for perfectly ordered crystals, without zero-point energy, spin–orbit coupling, a Hubbard U or long-range dispersion forces."}, "structure": {"cell": {"a": 4.721, "c": 4.355}, "sites": [["Cr", "6k", 0.3261, 0, 0.2536], ["N", "1a", 0, 0, 0], ["N", "2d", "1/3", "2/3", 0.5]], "relaxed_in": "PBEsol", "starting_structure": "a measured one from the Crystallography Open Database", "before_relaxation": {"space_group": "P-31m", "cell": {"a": 4.811, "c": 4.477}, "sites": [["Cr", "6k", 0.333, 0, 0.2491], ["N", "1a", 0, 0, 0], ["N", "2d", "1/3", "2/3", 0.5]]}}, "values": {"volume_Å3_per_atom": 9.34, "density_g_per_cm3": 6.99, "formation_energy_eV_per_atom": -0.536, "band_gap_eV": 0.0, "magnetic_order": "none"}, "measured": ["Measured at an unlisted temperature: a = 4.811 Å and c = 4.477 Å (Cabana et al., Inorganic Chemistry, 2004; COD 4311894). The relaxed volume is 6.3% smaller. In the measured cell, the relaxed fractional coordinates put every atom within 0.04 Å of its measured place."], "notes_on_the_results": {"notes": ["Relaxed Cr₂N: space group P-31m, 9 atoms in the primitive cell, 9.34 Å³ per atom, 6.99 g/cm³", "Neighbours: Cr has 3 N (1 at 1.89 and 2 at 1.92 Å) and 12 Cr at 2.64 to 2.76 Å. N1 has 6 Cr at 1.89 Å [NCr₆ octahedron]. N2 has 6 Cr at 1.92 Å [NCr₆ octahedron].", "Formation energy: −0.536 eV per atom, from bcc Cr (space group Im-3m) and N₂ molecules.", "Magnetism: no moments. No lower state came from starting with parallel or opposed spins. The first, coarse run had moments, which died in the relaxation.", "Band gap (PBEsol): none, so it is a metal. The density of states at the Fermi level, averaged over about 0.1 eV, is 1.00 per eV per atom."]}, "run_times": {"this_calculation": ["PBEsol single point, 15 runs: from 6 s (9 atoms, 8×8×8 k-mesh, spin-polarised, light settings) to 35 s (18 atoms, 196 k-points, spin-polarised, light settings) on 4 vCPUs, summing to 4.7 min.", "PBEsol single point, 3 runs (18 atoms, 256 k-points, spin-polarised, light settings): 6 to 15 s each on 16 vCPUs, summing to 36 s.", "PBEsol relaxation, 4 runs (9 atoms, spin-polarised, 8 steps): from 7 s (576 k-points) to 24 s (8×8×8 k-mesh) on 16 vCPUs, summing to 66 s.", "PBEsol single point (9 atoms, 392 k-points, spin-polarised, light settings): 3.6 min on 4 vCPUs (AMD EPYC).", "PBEsol single point (9 atoms, 392 k-points, spin-polarised, light settings): 46 s on 16 vCPUs (AMD EPYC).", "PBEsol single point with band energies (9 atoms, 9×9×9 k-mesh, bands at 315 k-points): 44 s on 4 vCPUs (Intel Xeon).", "Together these used 75 vCPU-minutes."]}}